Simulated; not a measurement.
{"formula": "FeCr2O4", "space_group": "Cmcm", "property": "dielectric response", "method": {"name": "r²SCAN+U (U = 2.5 eV on Fe and 1 eV on Cr) finite displacements for the vibrations and the Born charges, by forces and Berry phases, and HSE06 perturbation theory for the electronic permittivity, at 0 K, in its magnetic order", "program": "dft", "known_error": "In our tests of this method on magnetic insulators in which HSE06 gave a value, most of them with a U, the electronic permittivity was typically 5% from the measured one (12 crystals, whose mean errors reached 10%), and the static one typically 7% (15, many measured at room temperature, whose mean errors reached 21%)."}, "notes": ["Perturbation theory here doesn't take r²SCAN with spin, so the electronic permittivity is HSE06's, on the same structure.", "The indices and the reflectance, at normal incidence, hold well below the gap and above the vibrations, and the polarisability is by Clausius and Mossotti's relation. A single permittivity is a mean over directions, and the single index and the reflectance follow from the mean electronic permittivity. The principal indices are listed lowest first, and the birefringence is their spread.", "Tensors have x along a and y in the plane of a and b, and a Born tensor is that of the atom at its site's listed position, with a row for each direction of the field. An element's sites are numbered in the structure's order.", "The listed frequencies are harmonic, at Γ and transverse, with each degenerate set given once, and a negative one is imaginary. Stability away from Γ wasn't calculated.", "The remaining notes are on the crystal's structure and ground state.", "A real form can lie above another if it is made at high pressure or temperature. DFT can also misrank two forms, as r²SCAN puts rutile above anatase, and hcp Co above bcc.", "In our tests on oxides, the gap in r²SCAN with a U missed measured ones by 0.5 eV on average, and was about as often too wide as too narrow.", "r²SCAN+U can choose the wrong magnetic order, or give one to a crystal that really has none."], "structure": {"cell": {"a": 2.906, "b": 9.5, "c": 9.72}, "sites": [["Fe", "4c", 0, 0.1163, 0.25], ["Cr", "8f", 0, 0.3684, 0.0714], ["O", "4a", 0, 0, 0], ["O", "4c", 0, 0.4619, 0.25], ["O", "8f", 0, 0.2682, 0.6113]], "relaxed_in": "r²SCAN+U (U = 2.5 eV on Fe and 1 eV on Cr)", "starting_structure": "a calculated one from the Materials Project"}, "values": {"static_permittivity": null, "electronic_permittivity": 5.39, "ionic_permittivity": null, "refractive_index": 2.32, "principal_refractive_indices": [2.286, 2.321, 2.355], "birefringence": 0.069, "reflectance_below_the_gap": 0.158, "electronic_polarisability_Å3_per_formula_unit": 9.51, "static_permittivity_tensor": null, "electronic_permittivity_tensor": [[5.39, 0, 0], [0, 5.55, 0], [0, 0, 5.22]], "born_charges_e": [{"site": "Fe", "mean": 2.54, "tensor": [[2.51, 0, 0], [0, 2.5, 0], [0, 0, 2.62]]}, {"site": "Cr", "mean": 3.42, "tensor": [[3.59, 0, 0], [0, 3.45, 0.32], [0, 0.29, 3.23]]}, {"site": "O1", "mean": -2.58, "tensor": [[-3.24, 0, 0], [0, -2.79, 0.75], [0, 0.65, -1.7]]}, {"site": "O2", "mean": -2.29, "tensor": [[-1.37, 0, 0], [0, -2.29, 0], [0, 0, -3.23]]}, {"site": "O3", "mean": -2.26, "tensor": [[-2.54, 0, 0], [0, -2.16, 0.03], [0, 0.03, -2.07]]}], "infrared_active_frequencies_cm-1": [-39, 146, 171, 205, 228, 308, 330, 405, 451, 460, 465, 467, 500, 507, 546, 596, 620, 639], "permittivity_that_each_adds": null, "other_optical_frequencies_cm-1": [78, 115, 162, 167, 248, 252, 265, 326, 358, 389, 423, 444, 468, 469, 477, 488, 497, 520, 522, 595, 660], "highest_polar_longitudinal_frequency_cm-1": 712}, "measured": ["Measured on FeCr2O4 (Fd-3m): highest zone-centre phonon 674 cm⁻¹ (single crystal, Raman).", "Measured on FeCr2O4 (chromite, Fd-3m): refractive index 2.16 (at 589 nm, cubic).", "Measured on FeCr2O4 (chromite, Fd-3m): refractive index 2.16 (at 589 nm)."], "ground_state": {"method": "r²SCAN+U", "program": "dft", "energy_above_hull_meV_per_atom": 117, "magnetic_order": "antiferromagnetic"}, "notes_on_the_results": {"notes": ["The static permittivity is too unsure to count as a result. A vibration at Γ is imaginary, at 39i cm⁻¹, so in r²SCAN+U the crystal would distort, unless zero-point motion or heat holds it. The ions' response holds only at a minimum. Moving the atoms along the vibration at 39i cm⁻¹ would lower the space group to Cmc2_1. From the electrons and the real vibrations alone, the static permittivity would be 14.5 along a, 13.9 along b and 14.5 along c, with a mean of 14.3. That leaves out a polar vibration that came out imaginary or at zero, so a real crystal's value may be far higher for a field along that vibration's dipole.", "The lowest optical vibration's kinetic energy is 39% O, 32% Cr and 28% Fe, and the highest one's 87% O and 11% Cr.", "By site, the lowest vibration's kinetic energy is 32% Cr, 28% Fe and 26% O1.", "The structure's symmetry forbids piezoelectricity.", "For comparison, the crystal was relaxed again and calculated wholly in PBEsol, with a U of 2.8 eV on Cr and 3.5 eV on Fe. Its volume there is 0.7% smaller. Its gap on the k-mesh is then 1.48 eV. That gives a mean electronic permittivity of 6.67 and no firm static one, with the lowest vibration at 64i cm⁻¹. That relaxation, and any run in PBEsol with phonons or Berry phases, count in this record's times, but not in its values.", "The remaining notes are on the crystal's structure and ground state.", "The crystal lies 117 meV per atom above another structure of this formula, in space group I4_1/amd."]}, "run_times": {"this_property": ["r²SCAN+U finite-difference Γ-point phonons with their ground state (28 atoms, 81 k-points, spin-polarised): 9.6 min on 16 vCPUs (AMD EPYC).", "r²SCAN+U single point with Berry-phase polarisation, 17 runs (28 atoms, 90 k-points, spin-polarised): 14 to 90 s each on 16 vCPUs (AMD EPYC), summing to 15 min.", "HSE06 single point (28 atoms, 20 k-points, spin-polarised): 8.5 min on 16 vCPUs (AMD EPYC).", "HSE06 DFPT permittivity and Born charges with their ground state (28 atoms, 20 k-points, further k-points of its own for the field's response, spin-polarised): 4.3 min on 32 vCPUs (AMD EPYC).", "PBEsol+U single point, 2 runs (28 atoms, 32 k-points, spin-polarised): 15 to 38 s each on 4 vCPUs (AMD EPYC).", "PBEsol+U single point (28 atoms, 144 k-points, spin-polarised): 16 s on 16 vCPUs (AMD EPYC).", "PBEsol+U search for the lowest filling of the orbitals (28 atoms, 12 k-points, spin-polarised, light settings): 1.8 min on 4 vCPUs (AMD EPYC).", "PBEsol+U relaxation (28 atoms, 32 k-points, spin-polarised, 6 steps): 18 s on 16 vCPUs (AMD EPYC).", "PBEsol+U single point with band energies, 3 runs (28 atoms, 144 k-points, spin-polarised): from 20 s (bands at 10 k-points) to 28 s (bands at 76 k-points) on 16 vCPUs (AMD EPYC), summing to 74 s.", "PBEsol+U DFPT Γ-point phonons, permittivity and Born charges with their ground state (28 atoms, 81 k-points, 160-point k-mesh for the field's response in a reduced basis, spin-polarised): 68 min on 16 vCPUs (AMD EPYC).", "Together these used 30 vCPU-hours."]}}